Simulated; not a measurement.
{"defect": "interstitial O", "place": "1.5 Å from the electrode's outer plane at interface 1", "stack": "monoclinic HfO₂(010) between W(110) electrodes with 5.6 more O per nm²", "series": ["Interstitial O, in a stack of monoclinic HfO₂(010) between W(110) electrodes with 5.6 more O per nm², by its depth", "Interstitial O at the interface, for monoclinic HfO₂ between electrodes, by the electrode", "Interstitials at interface 1, in a stack of monoclinic HfO₂(010) between W(110) electrodes with 5.6 more O per nm², by the element"], "model": "The clean cell has 255 atoms and an area of 107 Å², with sides of 10.6 and 10.2 Å. It repeats the electrode and the oxide with no vacuum, so it's a shorted capacitor with two interfaces, whose outer planes of metal are 21.5 Å apart. The electrode is 5 atomic planes of bcc W(110). It's strained by +1.9% and −1.6% in the plane, to fit the oxide, which has r²SCAN's lattice. The oxide has 6 O atoms beyond its formula for each interface. From interface 1 to 2, its planes of 8 cations have 14, 16, 16, 16, 16, 16, 16 and 14 O atoms before, between and after them. The learned potential PET-MAD annealed its faces from 2200 K, with springs that kept the electrode whole and the layers from mixing. r²SCAN took the lowest of 3 such stacks, tried 28 local disturbances on it (none of the last round lowered it by over 0.06 eV), and relaxed its atoms and period. It is one model, and a real interface has many structures.", "method": "Plane-wave PAW DFT, with waves that fade out about a cutoff of 510 eV and end at 561, a shifted 2×2×1 k-mesh and 0.2 eV of Gaussian smearing, extrapolated to none. The meta-GGA r²SCAN relaxed all the atoms. The screened hybrid HSE06, the meta-GGA LAK and the GGA PBEsol are single points on its structures. Each functional's last run had a search for lower electronic states, and a free spin unless a note says otherwise. A hybrid gives the oxide the widest gap of these, and is the least suited to the metal. The learned potential PET-MAD tried it in 14 voids of this region, and relaxed 29 more starts around the best. r²SCAN relaxed 3 of the resulting forms. Before r²SCAN's lowest form was chosen, another learned potential relaxed 64 distortions of the best so far, and r²SCAN relaxed 2 of the new forms that it gave. The lattice is the clean stack's. Every formation energy includes r²SCAN's step to a 4×4×1 mesh, which is +0.01 eV. The oxide's band edges are its bulk's in the same functional, lined up by the potential at its inner atoms. The cell is neutral, so any charge on the defect comes from the electrodes, whose Fermi level sets it. Every value is for this cell's 9.4 × 10¹³ defects per cm², with no correction to a lone defect. Inside the oxide that density favours smaller charges, lowers a positive defect's levels and raises a negative one's. No value has vibrations or temperature.", "known_errors": "Against 10 measured barriers for electrons, in stacks with stoichiometric interfaces, HSE06 was 1.34 eV off on average (42% of their size), mostly too low. That failed our check, as it did no better between like cases than predicting no change. Against 8 measured barriers for electrons, in stacks with oxidised interfaces, HSE06 was 0.80 eV off on average (25% of their size), mostly too low. That failed our check, as it did no better between like cases than predicting no change. A defect's shift of the barrier had the measured sign in 9 of 9 cases in HSE06, as a median over sites, though 7 of those medians were under 0.1 eV. No formation energy or size of a shift was checked. Where this model's barriers differ from a real gate's, a defect inside the oxide can take another charge there, and its energy differs by about its charge times that. In r²SCAN, doubling the cell's area (at one k-point) lowered the formation energies of charged defects inside the oxide by 0.07 to 0.21 eV in HfO₂ (four cases, averaging 3.5% of their mean size) and by 0.4 to 0.5 eV in SiO₂ (three, 23%). It moved two in amorphous Al₂O₃ by −0.1 and +0.7 eV, the second of which had rebuilt the small cell's glass, and two at an interface by up to 0.06 eV. A harder search, from other random starts, agreed within 0.02 eV in 22 of 23 sampled cases, and lowered one O vacancy in a glass by 1.4 eV (23%). Both used only PET-MAD. Further starts from another learned potential lowered 5 of 50 cases by over 0.1 eV, by a median of 0.4 eV (19%) and up to 4.8, and the method says whether this case had those. No search annealed, so a lower form can still be missed, above all in a glass.", "conventions": "A formation energy exchanges atoms with O₂ molecules. Edges and peaks count from the Fermi level, and the near atoms' places from the defect, with z rising through the oxide from interface 1 to 2. The barrier runs from the Fermi level to the oxide's conduction edge. The bands' shift fades towards a far electrode because the two are shorted. The barrier's shift follows that of the bands back to the nearer interface, and a positive one raises the electrode's effective work function. A peak is one in the density of Kohn–Sham states on the oxide's atoms near the defect, between −5 and +2.8 eV, and isn't a charge transition level. An orbital of both spins that lay wholly on those atoms would count as two states.", "formation_energy_eV": {"HSE06": -3.79, "LAK": -3.91, "r²SCAN": -4.06, "PBEsol": -4.0}, "electron_barrier_of_the_clean_interface_eV": {"HSE06": 1.46, "LAK": 1.19, "r²SCAN": 1.08, "PBEsol": 0.84}, "shift_of_that_barrier_eV": {"HSE06": 0.04, "LAK": 0.03, "r²SCAN": 0.03, "PBEsol": 0.02}, "agreement_of_the_functionals": {"formation_energy": "the same sign in all, with a spread of 0.27 eV, or 7% of its mean size", "shift_of_the_barrier": "within 0.02 eV of zero in some, with a spread of 0.02 eV"}, "relaxed_structure": {"r²SCAN": {"bonds_angstrom": {"O256": {"Hf84": 2.0, "W71": 2.03, "W70": 2.09}}, "new_bonds_between_host_atoms_angstrom": {"W69–O78": 2.23}, "largest_move_of_a_host_atom_angstrom": {"within 5 Å": 0.48, "beyond": 0.06}, "near_atoms_angstrom": {"O256": [0.0, 0.0, 0.0], "Hf84": [1.31, -0.97, 1.16], "W71": [0.13, 1.26, -1.59], "W70": [-0.09, -1.42, -1.53], "O247": [-2.35, 0.43, 0.41], "O78": [0.01, -2.55, 0.22], "O244": [2.59, 0.35, 0.16], "O80": [-0.54, 2.77, -0.03], "O92": [1.52, 0.82, 2.34], "W75": [-2.64, 0.44, -1.59], "W66": [2.62, -0.87, -1.56], "O96": [0.13, -1.74, 2.73], "Hf88": [-2.06, 1.98, 1.63], "O104": [-1.14, 0.88, 3.11], "O249": [2.64, -2.25, 0.14], "O82": [-2.75, -2.28, 0.41], "W67": [2.8, 1.81, -1.44]}}}, "other_minima_without_the_electronic_search": {"r²SCAN": [{"eV_higher": 0.17, "bonded_to": "two Hf and one W"}]}, "electrons": {"HSE06": {"oxide_edges_nearest_the_defect_in_the_clean_stack_eV": {"valence": -4.23, "conduction": 1.46}, "those_edges_as_the_layer_of_defects_shifts_them_eV": {"valence": -4.19, "conduction": 1.49}, "peaks_that_it_adds_in_that_gap": "none found", "bader_electrons_gained_by_the_electrode": -1.04, "bader_charges": {"O256": -1.25, "Hf84": 2.68, "W71": 0.57, "W70": 0.6}, "their_changes_from_the_clean_stack": {"Hf84": 0.07, "W71": 0.37, "W70": 0.3}, "spin_on_the_near_atoms_muB": 0.0, "shift_of_the_oxide's_bands_eV_by_distance_from_that_interface": {"5 Å": 0.03, "8 Å": 0.03, "11 Å": 0.03, "14 Å": 0.03, "17 Å": 0.02}}, "LAK": {"oxide_edges_nearest_the_defect_in_the_clean_stack_eV": {"valence": -3.62, "conduction": 1.19}, "those_edges_as_the_layer_of_defects_shifts_them_eV": {"valence": -3.6, "conduction": 1.2}, "peaks_that_it_adds_in_that_gap": "none found", "bader_electrons_gained_by_the_electrode": -1.06, "bader_charges": {"O256": -1.26, "Hf84": 2.69, "W71": 0.56, "W70": 0.6}, "their_changes_from_the_clean_stack": {"Hf84": 0.08, "W71": 0.36, "W70": 0.29}, "spin_on_the_near_atoms_muB": 0.0, "shift_of_the_oxide's_bands_eV_by_distance_from_that_interface": {"5 Å": 0.02, "8 Å": 0.02, "11 Å": 0.02, "14 Å": 0.02, "17 Å": 0.01}}, "r²SCAN": {"oxide_edges_nearest_the_defect_in_the_clean_stack_eV": {"valence": -3.5, "conduction": 1.08}, "those_edges_as_the_layer_of_defects_shifts_them_eV": {"valence": -3.49, "conduction": 1.1}, "peaks_that_it_adds_in_that_gap": "none found", "bader_electrons_gained_by_the_electrode": -1.01, "bader_charges": {"O256": -1.22, "Hf84": 2.64, "W71": 0.55, "W70": 0.59}, "their_changes_from_the_clean_stack": {"Hf84": 0.08, "W71": 0.36, "W70": 0.29}, "spin_on_the_near_atoms_muB": 0.0, "shift_of_the_oxide's_bands_eV_by_distance_from_that_interface": {"5 Å": 0.02, "8 Å": 0.02, "11 Å": 0.02, "14 Å": 0.02, "17 Å": 0.01}}, "PBEsol": {"oxide_edges_nearest_the_defect_in_the_clean_stack_eV": {"valence": -3.14, "conduction": 0.84}, "those_edges_as_the_layer_of_defects_shifts_them_eV": {"valence": -3.13, "conduction": 0.85}, "peaks_that_it_adds_in_that_gap": "none found", "bader_electrons_gained_by_the_electrode": -0.95, "bader_charges": {"O256": -1.16, "Hf84": 2.51, "W71": 0.54, "W70": 0.57}, "their_changes_from_the_clean_stack": {"Hf84": 0.08, "W71": 0.35, "W70": 0.29}, "spin_on_the_near_atoms_muB": 0.0, "shift_of_the_oxide's_bands_eV_by_distance_from_that_interface": {"5 Å": 0.01, "8 Å": 0.01, "11 Å": 0.01, "14 Å": 0.01, "17 Å": 0.01}}}, "run_times": ["survey of an interstitial's places with the learned potential PET-MAD (256 atoms): 196 s on 16 vCPUs (AMD EPYC).", "search of the defect's forms with the learned potential PET-MAD (256 atoms): 337 s on 16 vCPUs (AMD EPYC).", "relaxation with r²SCAN, 6 runs (255 to 256 atoms): 265 to 923 s each on 16 vCPUs (AMD EPYC, Intel Xeon).", "single point with r²SCAN, 4 runs (255 to 256 atoms): 250 to 1,469 s each on 32 vCPUs (AMD EPYC, Intel Xeon).", "relaxations with a learned potential, and not DFT (256 atoms): 16 s on one shared H100.", "single point with HSE06, 2 runs (255 to 256 atoms): 220 to 278 s each on one H200.", "single point with LAK, 2 runs (255 to 256 atoms): 1,233 to 2,483 s each on 32 vCPUs (AMD EPYC, Intel Xeon).", "single point with PBEsol, 2 runs (255 to 256 atoms): 559 to 1,747 s each on 32 vCPUs (AMD EPYC, Intel Xeon)."]}